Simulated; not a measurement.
{"formula": "K3NaPa2Te6", "space_group": "C2/m", "property": "magnetic ground state among collinear orders", "method": {"name": "r²SCAN+rVV10", "program": "dft", "known_error": "On compounds of Ce, Yb and the actinides in our tests, it told rightly whether a magnet has a net moment or is an antiferromagnet in 29 of 41, and gave moments to 30 of 43 that have no magnetic order. Its competing phases and elements may have used any of our builds. Put on one zero, their energies agreed within 0.13 meV per atom in nine of ten, but about one magnetic run in fifty ended in another state."}, "notes": ["The moments are spins alone, and a site's is that within a sphere whose radius is about 0.4 of its atom's shortest bond.", "Few compounds of Pa have been made, so a missing competing phase is likelier than usual.", "A partly filled 5f shell has several states in r²SCAN, and a calculation can end in one that is up to 0.1 eV per atom above the lowest, with another gap and another ranking of the magnetic orders.", "The moments on protactinium are the spins alone, without the orbital moment, which opposes the spin and is usually as large or larger. The real moments on protactinium, and their order, may be quite different, or they may vanish.", "The fillings of the 5f orbitals in these states weren't compared, so some of the difference between them may not be a coupling of the spins.", "Spin–orbit coupling, which is left out, splits the 5f bands of protactinium, and may change the band gap markedly.", "With moments on an open 5f shell, the gap in r²SCAN+rVV10 was typically one to two thirds of HSE06's in our tests, both without spin–orbit coupling, which may narrow them."], "caution": "Some of these results are doubtful; see the notes after them.", "structure": {"cell": {"a": 7.927, "b": 13.729, "c": 8.459, "beta": 108.14}, "sites": [["K", "2a", 0, 0, 0], ["K", "4g", 0, 0.3406, 0], ["Na", "2d", 0, 0.5, 0.5], ["Pa", "4h", 0, 0.1676, 0.5], ["Te", "4i", 0.2218, 0, 0.7121], ["Te", "8j", 0.2472, 0.325, 0.7156]], "relaxed_in": "r²SCAN+rVV10", "starting_structure": "a calculated one from the Alexandria database"}, "values": {"magnetic_order": "antiferromagnetic", "kind_of_order_is_decided_in_this_method": true, "net_moment_μB_per_formula_unit": 0.0, "site_moments_μB": {"Pa": [1.07, -1.07]}, "list_of_orders": [{"order": "spins opposed in all of the Pa–Pa pairs at 4.47 Å, all at 4.64 Å and none at 8.49 Å", "energy_meV_per_magnetic_atom": -138}, {"order": "the ground state's order (spins opposed in all of the Pa–Pa pairs at 4.47 Å, all at 4.64 Å and all at 8.49 Å)", "energy_meV_per_magnetic_atom": -138}, {"order": "spins opposed in all of the Pa–Pa pairs at 4.47 Å, none at 4.64 Å and none at 8.49 Å", "energy_meV_per_magnetic_atom": -137}, {"order": "spins opposed in all of the Pa–Pa pairs at 4.47 Å, none at 4.64 Å and all at 8.49 Å", "energy_meV_per_magnetic_atom": -137}, {"order": "parallel spins", "energy_meV_per_magnetic_atom": 0}]}, "ground_state": {"method": "r²SCAN+rVV10", "program": "dft", "energy_above_hull_meV_per_atom": 0}, "notes_on_the_results": {"notes": ["By their coarse meshes of k-points, the list's energies can be several meV off.", "Spins are opposed in all of the Pa–Pa pairs at 4.56 Å and in all at 4.60 Å. The spins form alternating (010) layers, 2.3 to 4.6 Å apart.", "This is the lowest state found from 11 collinear starts. The list's distances and energies, per Pa, are from rougher runs with fewer k-points, on the structure relaxed from parallel spins. With the two compared states relaxed and with the full k-points, this state lies 152 meV per Pa below parallel spins. The list leaves out further states, from −137 up.", "Its bands and formation energy have no values with spin–orbit coupling, since the further runs for that didn't find the crystal's gap again, even without the coupling.", "The sizes of their spin moments in μB with the coupling, and in brackets without it, are: Pa 0.98 (1.03)."]}}